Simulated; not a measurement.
{"material": "amorphous Ti₅₄Si₄₆ oxide", "family": "optical oxide films and glasses", "design": {"base": "Ti", "second": "Si", "second_percent": 46, "third": null, "third_percent": 0, "fourth": null, "fourth_percent": 0}, "nominal_atomic_percent": {"O": 66.67, "Si": 15.33, "Ti": 18.0}, "method": "One cell of this glass, which learned potentials quenched from the melt and DFT then relaxed. One cell's values scatter about the glass's. Springs kept the hot anions from pairing. So fast a quench leaves more disorder than a real glass has, and the composition may really crystallise or unmix. VASP then calculated the cells in r²SCAN+rVV10 at one k-point, without spin. A cell counts as relaxed if no force is over 0.15 eV/Å. A learned potential proposes how the ions follow a strain or a field, and directions in which it slides are pinned. That can leave one cell's modulus a fifth too high. The moduli are Voigt's averages, an upper bound. Neighbours are counted within 1.32 times the cation's usual distance to its three nearest anions, and their means are over the cations. The mean bond length averages each kind of bond's median. The formation energy is from the elements' crystals and molecules, whose runs had their own cutoff and k-meshes, with no correction. The electrons' responses are plain r²SCAN's. The spectrum is of independent electrons on a finer mesh, with the empty bands raised by HSE06's shift. Tauc's line is fitted where α is 30,000 to 200,000 per cm, and no gap is given where it ends well below the cells' lowest transitions. The index is at 633 nm, from ε∞ in a finite field, with that spectrum's dispersion.", "check_against_measurements": {"summary": "Against measurements on dense films and bulk glasses of oxides and oxynitrides, this method's mean error, and its root-mean-square error in a change, were: density 1% low and 5% (45 cases); Young's modulus 18% low and 21% (29 cases); index 1% high and 3% (34 cases); dielectric constant κ 3% low and 37% (76 cases); Tauc gap 13% low and 23% (31 cases, and 1 with no value). Over amorphous materials of all sorts, they were 1% high and 2% for 50 bond lengths, and 1% high and 13% for 53 coordination numbers. No formation energy or thermal conductivity was compared.", "properties": {"density": {"bar": "met", "least_change_taken_as_resolved": "12%"}, "Young's modulus": {"bar": "missed, with an error in a change of 21% (23% among films), against a bar of 11% and 64% for predicting no change", "least_change_taken_as_resolved": "26%"}, "refractive index": {"bar": "missed, with an error in a change of 4.1% among films, against a bar of 3.5% and 19% for predicting no change", "least_change_taken_as_resolved": "7%"}, "dielectric constant κ": {"bar": "missed, with an error in a change of 37% (45% among films), against a bar of 15% and 90% for predicting no change", "least_change_taken_as_resolved": "57%"}, "Tauc gap": {"bar": "missed, with an error in a change of 23%, against a bar of 9% and 39% for predicting no change", "least_change_taken_as_resolved": "26%"}, "mean bond length": {"bar": "missed, with an error in a change of 2.7% among films, against a bar of 2% and 22% for predicting no change", "least_change_taken_as_resolved": "4%"}, "mean coordination number": {"bar": "missed, with an error in a change of 13% (15% among films), against a bar of 10% and 69% for predicting no change", "least_change_taken_as_resolved": "17%"}}}, "atoms_in_the_cell": {"O": 68, "Si": 16, "Ti": 18}, "density_g_per_cm3": 2.93, "youngs_modulus_gpa": 69.899, "mean_coordination": 4.529, "mean_bond_length_angstrom": 1.758, "formation_energy_ev_per_atom": -3.115, "static_dielectric_constant": 10.388, "refractive_index": 1.87, "tauc_gap_ev": 4.354, "bulk_modulus_gpa": 41.309, "shear_modulus_gpa": 28.694, "electronic_dielectric_constant": 3.364, "hse06_gap_between_levels_at_gamma_ev": 4.376, "failures": [], "structure_from_the_learned_potential": {"cubic_cell_side_angstrom": 11.078, "positions_angstrom": {"O": [[9.389, 9.605, 4.417], [2.942, 7.756, 8.652], [2.574, 1.851, 8.923], [9.811, 4.322, 8.973], [1.628, 1.39, 0.943], [4.404, 0.669, 0.313], [9.222, 6.425, 5.747], [7.337, 3.166, 3.227], [6.795, 5.261, 4.792], [0.865, 3.859, 5.137], [10.726, 3.117, 1.768], [2.101, 4.994, 9.09], [2.417, 10.409, 10.092], [6.501, 10.604, 6.018], [8.93, 1.808, 8.899], [8.949, 0.905, 3.377], [9.298, 7.173, 8.559], [8.624, 5.227, 1.323], [7.438, 8.442, 10.705], [9.933, 7.211, 0.072], [0.889, 8.748, 0.516], [3.032, 7.977, 3.109], [6.106, 6.692, 0.943], [4.667, 4.876, 10.108], [3.376, 3.039, 10.814], [10.261, 0.596, 0.993], [0.671, 7.731, 9.216], [2.571, 1.431, 4.392], [9.371, 4.384, 3.865], [7.477, 5.812, 9.911], [1.743, 0.65, 6.697], [9.063, 0.532, 6.088], [0.096, 5.731, 7.076], [6.659, 8.029, 5.805], [6.332, 1.313, 8.167], [7.458, 5.098, 7.412], [6.613, 0.956, 1.953], [5.092, 8.809, 9.604], [2.206, 5.629, 3.883], [5.305, 6.584, 8.171], [7.723, 0.028, 10.763], [8.55, 9.725, 1.904], [8.323, 2.405, 0.741], [4.787, 9.42, 4.467], [3.371, 10.542, 2.638], [2.703, 6.058, 6.581], [2.196, 9.888, 4.856], [5.592, 9.461, 1.491], [0.145, 0.448, 4.58], [9.338, 3.877, 6.289], [9.708, 9.45, 9.858], [4.539, 1.588, 6.121], [4.595, 8.965, 7.039], [11.07, 2.452, 10.336], [0.155, 2.356, 7.781], [3.461, 7.84, 0.362], [10.466, 8.032, 2.591], [5.541, 3.351, 1.274], [6.776, 3.414, 9.732], [8.023, 7.586, 3.314], [5.013, 3.624, 7.84], [3.646, 5.098, 1.523], [1.003, 6.314, 1.469], [7.714, 10.001, 8.396], [3.949, 3.736, 4.739], [4.918, 1.787, 3.378], [6.862, 2.604, 6.025], [2.518, 3.344, 7.073]], "Si": [[5.645, 2.322, 7.073], [10.252, 2.768, 8.984], [10.202, 7.929, 9.645], [0.044, 7.568, 1.205], [4.534, 7.99, 8.326], [6.134, 2.434, 2.457], [3.308, 9.391, 3.777], [0.098, 1.912, 0.781], [1.644, 0.311, 5.116], [8.097, 9.737, 9.962], [4.364, 4.145, 0.47], [1.699, 2.019, 7.531], [5.619, 9.255, 5.836], [9.104, 8.762, 3.067], [3.982, 2.136, 4.688], [9.638, 0.134, 4.63]], "Ti": [[7.559, 1.964, 10.123], [2.216, 8.642, 10.325], [10.482, 4.848, 5.323], [3.37, 3.741, 8.979], [7.806, 6.612, 0.331], [7.675, 6.852, 4.942], [5.317, 8.191, 0.251], [9.019, 3.713, 2.073], [7.626, 0.251, 7.197], [9.23, 5.543, 7.746], [6.232, 5.092, 8.756], [7.803, 3.831, 5.049], [2.505, 4.648, 5.396], [8.568, 0.433, 1.591], [4.921, 11.045, 1.864], [2.612, 6.369, 2.331], [2.779, 1.037, 10.692], [1.618, 6.353, 7.976]]}}, "structure_relaxed_by_dft": {"cubic_cell_side_angstrom": 11.078, "positions_angstrom": {"O": [[9.345, 9.621, 4.409], [2.996, 7.762, 8.658], [2.647, 1.878, 8.942], [9.977, 4.355, 8.876], [1.634, 1.336, 0.992], [4.409, 0.692, 0.314], [9.303, 6.426, 5.733], [7.369, 3.2, 3.187], [6.899, 5.287, 4.807], [0.816, 3.497, 5.295], [10.759, 3.108, 1.771], [2.082, 5.035, 9.125], [2.415, 10.472, 10.029], [6.367, 10.597, 5.894], [8.95, 1.914, 8.958], [8.975, 0.934, 3.362], [9.362, 7.101, 8.489], [8.688, 5.277, 1.35], [7.475, 8.447, 10.683], [9.958, 7.251, 0.032], [0.936, 8.766, 0.488], [2.862, 7.791, 3.181], [6.108, 6.756, 0.972], [4.611, 4.932, 10.224], [3.3, 3.09, 10.891], [10.235, 0.607, 0.951], [0.702, 7.741, 9.176], [2.576, 1.361, 4.323], [9.466, 4.347, 3.805], [7.495, 5.792, 10.016], [1.863, 0.635, 6.682], [8.964, 0.567, 6.059], [0.34, 5.659, 6.889], [6.759, 8.038, 5.808], [6.333, 1.343, 8.061], [7.518, 5.076, 7.529], [6.593, 1.007, 1.94], [5.188, 8.866, 9.538], [1.479, 5.586, 4.172], [5.358, 6.568, 8.245], [7.74, 0.037, 10.725], [8.522, 9.75, 1.887], [8.327, 2.424, 0.741], [4.762, 9.163, 4.392], [3.393, 10.376, 2.588], [2.895, 6.026, 6.646], [2.201, 9.838, 4.834], [5.703, 9.535, 1.441], [0.136, 0.403, 4.661], [9.382, 3.926, 6.219], [9.706, 9.441, 9.749], [4.483, 1.742, 6.092], [4.6, 8.876, 6.978], [0.075, 2.472, 10.348], [0.19, 2.23, 7.814], [3.533, 8.027, 0.29], [10.501, 8.129, 2.552], [5.48, 3.447, 1.344], [6.675, 3.376, 9.797], [8.084, 7.561, 3.255], [4.995, 3.67, 7.889], [3.468, 5.07, 1.701], [0.937, 6.311, 1.485], [7.655, 9.997, 8.348], [3.689, 3.814, 4.659], [4.916, 1.872, 3.405], [6.817, 2.726, 5.976], [2.501, 3.37, 7.142]], "Si": [[5.627, 2.416, 7.04], [10.327, 2.786, 8.994], [10.214, 7.911, 9.574], [0.05, 7.622, 1.167], [4.592, 7.984, 8.324], [6.124, 2.485, 2.462], [3.266, 9.25, 3.748], [0.121, 1.9, 0.788], [1.665, 0.269, 5.11], [8.098, 9.741, 9.908], [4.255, 4.208, 0.585], [1.745, 1.975, 7.556], [5.608, 9.161, 5.766], [9.11, 8.793, 3.037], [3.9, 2.208, 4.645], [9.621, 0.147, 4.637]], "Ti": [[7.582, 1.972, 10.147], [2.242, 8.704, 10.271], [10.689, 4.758, 5.174], [3.372, 3.795, 9.059], [7.818, 6.65, 0.395], [7.78, 6.871, 4.923], [5.363, 8.254, 0.209], [9.048, 3.727, 2.047], [7.5, 0.19, 7.105], [9.287, 5.493, 7.602], [6.266, 5.079, 8.857], [7.892, 3.84, 5.011], [2.355, 4.603, 5.618], [8.556, 0.457, 1.59], [4.918, 11.036, 1.856], [2.3, 6.151, 2.642], [2.777, 1.061, 10.712], [1.68, 6.378, 7.965]]}}, "run_times": ["melt and quench on the learned potential PET-MAD-S 1.6 (with VASP's single points, to correct its pressure), 6 runs (99 to 102 atoms): 6,993 to 8,351 s each on 4 vCPUs (AMD EPYC).", "r²SCAN+rVV10 relaxation in VASP, 6 runs (99 to 102 atoms): 423 to 2,712 s each on 16 vCPUs (AMD EPYC, Intel Xeon).", "r²SCAN response to a field in VASP, 4 runs (99 to 102 atoms): 968 to 2,473 s each on 16 vCPUs (AMD EPYC, Intel Xeon).", "r²SCAN response to a field in VASP (again, by damped steps, as the Born charges had missed their sum rule) (99 atoms): 2,591 s on 16 vCPUs (AMD EPYC).", "r²SCAN+rVV10 force constants in VASP, 4 runs (99 to 102 atoms): 615 to 2,244 s each on 16 vCPUs (AMD EPYC, Intel Xeon).", "r²SCAN+rVV10 elastic constants in VASP, with no result: 1,376 s on 16 vCPUs (AMD EPYC).", "HSE06 levels in VASP, 4 runs (99 to 102 atoms): 164 to 262 s each on 16 vCPUs (AMD EPYC, Intel Xeon).", "r²SCAN optical spectrum in VASP, 4 runs (99 to 102 atoms): 568 to 1,142 s each on 16 vCPUs (AMD EPYC, Intel Xeon).", "r²SCAN+rVV10 elastic constants in VASP, 5 runs (99 to 102 atoms): 945 to 2,068 s each on 16 vCPUs (AMD EPYC, Intel Xeon)."]}